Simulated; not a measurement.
{"formula": "ZnSiN2", "space_group": "I-42d", "property": "electric field gradients and quadrupole couplings", "method": {"name": "r²SCAN", "program": "dft", "known_error": "In our tests on 74 crystals, 83 quadrupole couplings of various elements lay typically 10% from the measured ones, and within 25% four times in five, though small ones can be far off."}, "notes": ["The gradients are for atoms at rest. Vzz is the tensor's principal value of largest size. A coupling is the size of eQVzz/h, for the isotope's tabulated quadrupole moment Q (Stone, IAEA, INDC(NDS)-0833, 2021).", "The remaining notes are on the crystal's structure and ground state.", "The gap in r²SCAN is typically 20 to 30% too narrow, by our tests."], "structure": {"cell": {"a": 4.441, "c": 8.299}, "sites": [["Zn", "4a", 0, 0, 0], ["Si", "4b", 0, 0, 0.5], ["N", "8d", 0.3062, 0.25, 0.125]], "relaxed_in": "r²SCAN", "starting_structure": "a calculated one from the Alexandria database"}, "values": {"sites": {"Zn": {"Vzz_1e21_V_per_m2": 4.1, "asymmetry": 0.0, "isotope": "67Zn", "quadrupole_coupling_size_MHz": 12.1, "highest_NQR_line_MHz": 3.63}, "Si": {"Vzz_1e21_V_per_m2": -0.79, "asymmetry": 0.0}, "N": {"Vzz_1e21_V_per_m2": -1.27, "asymmetry": 0.67, "Vzz_axis": "at 90° to its shortest bond (to Si)", "isotope": "14N", "quadrupole_coupling_size_MHz": 0.628, "highest_NQR_line_MHz": 0.577}}}, "ground_state": {"method": "r²SCAN", "program": "dft", "energy_above_hull_meV_per_atom": 7, "magnetic_order": "none"}, "notes_on_the_results": {"notes": ["By Löwdin's projections, N's p orbital along the axis of Vzz holds 1.65 electrons, and the two across it 1.53 each on average. These counts move charge from anions to cations, so they compare only between sites with like neighbours, and to about 0.03 electron. In our tests an imbalance of under 0.2 electron followed the gradient poorly.", "The remaining notes are on the crystal's structure and ground state.", "The crystal lies 7 meV per atom above another structure of this formula, one from the Materials Project in space group Pna2_1."]}, "run_times": {"this_property": ["r²SCAN single point with electric field gradients (8 atoms, 432 k-points): 5 s on 4 vCPUs (AMD EPYC).", "r²SCAN single point (8 atoms, 432 k-points): 9 s on 4 vCPUs (AMD EPYC).", "Together these used 56 vCPU-seconds."]}}